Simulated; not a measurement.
{"formula": "Hf3Zr2Ga3", "space_group": "P6_3/mcm", "property": "electric field gradients and quadrupole couplings", "method": {"name": "r²SCAN", "program": "dft", "known_error": "In our tests on 74 crystals, none a known magnet or with a U, 83 quadrupole couplings lay typically 10% from the measured ones, but small ones can be far off, and in four salts with nearly degenerate d orbitals Fe's Mössbauer splittings were mostly 1.6 to 3 times too large."}, "notes": ["The gradients are for atoms at rest. Vzz is the tensor's principal value of largest size. A coupling is the size of eQVzz/h, for the isotope's tabulated quadrupole moment Q (Stone, IAEA, INDC(NDS)-0833, 2021).", "Spin–orbit coupling is left out, which can move the gradients at and beside Hf. In our tests it moved some heavy elements' by next to nothing, and Bi's in Bi₂Se₃ by over half.", "The gradients are those of the magnetic state, whose order, uneven filling of the orbitals or slight distortion can give a site a gradient or an asymmetry that the structure's symmetry forbids. Where it makes a site's atoms differ, the largest is given. An NQR line leaves out the hyperfine field of that order, which would split it."], "caution": "Some of these results are doubtful; see the notes after them.", "values": {"sites": {"Hf": {"Vzz_1e21_V_per_m2": -16.7, "asymmetry": 0.03, "isotope": "177Hf", "quadrupole_coupling_size_MHz": 1357, "highest_NQR_line_MHz": 291}, "Zr": {"Vzz_1e21_V_per_m2": 1.08, "asymmetry": 0.0, "isotope": "91Zr", "quadrupole_coupling_size_MHz": 4.58, "highest_NQR_line_MHz": 1.37}, "Ga": {"Vzz_1e21_V_per_m2": 5.61, "asymmetry": 0.24, "Vzz_axis": "along c", "isotope": "69Ga", "quadrupole_coupling_size_MHz": 23.2, "highest_NQR_line_MHz": 11.7}}}, "structure": {"cell": {"a": 8.013, "c": 5.712}, "sites": [["Hf", "6g", 0.2413, 0, 0.25], ["Zr", "4d", "1/3", "2/3", 0], ["Ga", "6g", 0.6086, 0, 0.25]], "relaxed_in": "r²SCAN", "starting_structure": "a calculated one, made by putting other elements into a structure from the Materials Project or the Crystallography Open Database and relaxing it with the learned potential PET-OMat"}, "ground_state": {"method": "r²SCAN", "program": "dft", "energy_above_hull_meV_per_atom": 20, "magnetic_order": "ferromagnetic"}, "notes_on_the_results": {"notes": ["By Löwdin's projections, Ga's p orbital along the axis of Vzz holds 0.84 electrons, and the two across it 0.93 each on average. These counts move charge from anions to cations, so they compare only between sites with like neighbours, and to about 0.03 electron. In our tests an imbalance of under 0.2 electron followed the gradient poorly.", "At Hf and Zr, a coarser mesh of k-points may change the gradient by up to a quarter, or by 0.04 × 10²¹ V/m² where it is small.", "The remaining notes are on the crystal's structure and ground state.", "DFT often gives a metal weak moments that the real one lacks, so this one's may not be real."]}, "run_times": {"this_property": ["r²SCAN single point with electric field gradients, 2 runs (16 atoms, spin-polarised): 30 s (324 k-points) and 5.5 min (704 k-points) on 16 vCPUs.", "r²SCAN single point (16 atoms, 324 k-points, spin-polarised): 66 s on 16 vCPUs (Intel Xeon).", "Together these used 1.9 vCPU-hours."]}}